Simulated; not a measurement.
{"formula": "Bi2O2Se", "space_group": "I4/mmm", "property": "relaxed structure and ground state", "method": {"name": "PBEsol", "program": "VASP 6.6.1", "in_general": "The crystal is relaxed with density functional theory in VASP, a plane-wave PAW code, using PBEsol, a GGA functional, with spin. DFT starts from a learned potential's guess (PET-MAD or PET-OMat) where that lies near the starting structure, and from the starting structure too where the guess goes far. A few collinear magnetic orders are tried wherever a moment survives, and the relaxation keeps the starting symmetry unless such an order lowers it. All this is at 0 K, for perfectly ordered crystals, without zero-point energy, spin–orbit coupling, a Hubbard U or long-range dispersion forces. VASP gives the energies, forces and stresses, and our own optimiser moves the atoms and the cell, with the stress corrected for the finite cutoff.", "caveats": ["Spin–orbit coupling, which is left out, may narrow or close this gap. In our tests on 266 insulators with bismuth, pooled over methods from PBE and r²SCAN to hybrids and G₀W₀, it took 0.45 eV off the gap in the median, and up to 1.7."]}, "values": {"volume_Å3_per_atom": 18.25, "density_g_per_cm3": 9.62, "formation_energy_eV_per_atom": -1.024, "band_gap_eV": 0.44, "least_direct_gap_eV": 1.44, "magnetic_order": "none"}, "structure": {"cell": {"a": 3.875, "c": 12.158}, "sites": [["Bi", "4e", 0, 0, 0.3541], ["O", "4d", 0, 0.5, 0.25], ["Se", "2a", 0, 0, 0]], "relaxed_in": "PBEsol", "starting_structure": "a calculated one from the Materials Project", "before_relaxation": {"space_group": "I4/mmm", "cell": {"a": 3.891, "c": 12.249}, "sites": [["Bi", "4e", 0, 0, 0.3527], ["O", "4d", 0, 0.5, 0.25], ["Se", "2a", 0, 0, 0]]}}, "notes_on_the_results": {"notes": ["Relaxed Bi₂O₂Se: space group I4/mmm, 5 atoms in the primitive cell, 18.25 Å³ per atom, 9.62 g/cm³", "Neighbours: Bi has 4 O at 2.31 Å and 4 Se at 3.26 Å. O has 4 Bi at 2.31 Å. Se has 8 Bi at 3.26 Å. The shortest Bi–Bi distance is 3.55 Å.", "Formation energy: −1.024 eV per atom, from rhombohedral Bi (space group R-3m), O₂ molecules and trigonal Se (space group P3_121).", "Magnetism: no moments survive from a start with parallel spins.", "Band gap (PBEsol): 0.44 eV, indirect, from a point near k = (0.52, 0, 0.12) to Γ. The least direct gap is 1.44 eV, at Γ. Spin–orbit coupling, which is left out, may narrow or close this gap. In our tests on 266 insulators with bismuth, pooled over methods from PBE and r²SCAN to hybrids and G₀W₀, it took 0.45 eV off the gap in the median, and up to 1.7. Here k is in the reciprocal axes of the conventional cell."]}, "run_times": {"this_calculation": ["VASP, PBEsol single point (5 atoms, 75 k-points, spin-polarised, light settings): 20 s on 16 vCPUs (AMD EPYC).", "The learned potential PET-OMat, finite-difference Hessian to precondition DFT's relaxation, 2 runs (5 atoms): 7 to 9 s each on 4 vCPUs (AMD EPYC).", "VASP, PBEsol relaxation, 2 runs (5 atoms, 3 steps): 31 s (100 k-points) and 41 s (243 k-points) on 16 vCPUs (AMD EPYC).", "VASP, PBEsol single point with band energies (5 atoms, 243 k-points, bands at 158 k-points): 46 s on 16 vCPUs (AMD EPYC).", "Together these used 38 vCPU-minutes."]}}